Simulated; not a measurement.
{"formula": "Cs3BiV2O8", "space_group": "P-3m1", "property": "phonon spectrum", "method": {"name": "harmonic phonons by finite displacements in r²SCAN", "program": "Our DFT code for the forces and phonopy 4.13 for the interpolation, with our own scripts for the force constants and sums", "known_error": "In our tests of r²SCAN, 11 of 136 crystals with a measured structure had an imaginary mode, and in 7 crystals whose lowest mode was at 20i to 73i cm⁻¹, VASP's lay within 9 cm⁻¹ of it."}, "notes": ["The force constants are from frozen waves at 4 distinct wavevectors, on a superlattice that is at least 12 Å across.", "The LO–TO splitting is from Born charges and ε∞ found by perturbation theory in our DFT code with r²SCAN.", "The optical frequencies at Γ are without the shift of the longitudinal modes.", "The zone's boundary is listed only where a wave doubles the cell.", "The dispersion's lines are in the reciprocal axes of the conventional cell, and run from Γ up to the wave that doubles the primitive cell. A point with * is interpolated, which is least sure for the lowest branches, and can make a real mode imaginary. At ζ = 0 the longitudinal modes have their shift for that direction. A mode with * that lies below the lowest calculated one may be the interpolation's own error.", "A negative frequency is an imaginary one.", "The vibrations are calculated without spin–orbit coupling, which can shift them with such heavy atoms.", "The remaining notes are on the crystal's structure and ground state.", "With spin–orbit coupling a gap in r²SCAN is usually too narrow, so it needn't be nearer the real one than the gap without."], "caution": "Some of these results are doubtful; see the notes after them.", "values": {"has_imaginary_modes": true, "most_imaginary_frequency_cm-1": -26, "most_imaginary_at": "A", "highest_frequency_cm-1": 963, "optical_frequencies_at_gamma_cm-1": [14, 14, 30, 30, 37, 37, 58, 58, 75, 91, 91, 97, 97, 128, 128, 145, 146, 146, 158, 167, 171, 298, 298, 313, 313, 326, 326, 340, 344, 369, 369, 681, 681, 734, 734, 775, 844, 914, 936], "highest_longitudinal_frequency_at_gamma_cm-1": 963, "frequencies_at_zone_boundary_cm-1": {"A": [-26, -26, 19, 19, 39, 39, 53, 63, 67, 70, 71, 71, 85, 85, 91, 91, 129, 129, 138, 138, 145, 167, 178, 195, 299, 299, 313, 313, 331, 331, 339, 339, 365, 365, 682, 682, 734, 734, 818, 844, 940, 962], "M": [-23, 15, 22, 41, 47, 54, 56, 59, 71, 74, 76, 78, 83, 88, 95, 121, 123, 123, 136, 137, 146, 173, 174, 189, 294, 304, 310, 311, 329, 334, 345, 348, 366, 399, 683, 692, 735, 796, 808, 875, 916, 920], "L": [13, 22, 27, 32, 51, 53, 54, 63, 64, 76, 76, 90, 91, 94, 94, 113, 123, 127, 135, 136, 143, 168, 173, 189, 295, 303, 311, 318, 327, 329, 334, 342, 370, 396, 683, 696, 734, 784, 809, 866, 924, 928]}, "dispersion_cm-1": {"(ζ, 0, 0)": {"ζ = 0": [0, 0, 0, 14, 30, 31, 31, 37, 58, 58, 61, 75, 91, 97, 97, 98, 128, 145, 146, 146, 158, 167, 171, 208, 299, 301, 313, 313, 326, 338, 340, 344, 369, 369, 681, 734, 734, 775, 837, 845, 914, 936], "ζ = 1/4*": [-21, -5, 28, 30, 43, 52, 55, 57, 62, 65, 70, 81, 82, 95, 99, 103, 122, 123, 139, 149, 155, 163, 177, 198, 296, 306, 309, 313, 332, 334, 344, 359, 366, 372, 683, 704, 734, 792, 814, 869, 915, 929], "ζ = 1/2": [-23, 15, 22, 41, 47, 54, 56, 59, 71, 74, 76, 78, 83, 88, 95, 121, 123, 123, 136, 137, 146, 173, 174, 189, 294, 304, 310, 311, 329, 334, 345, 348, 366, 399, 683, 692, 735, 796, 808, 875, 916, 920]}, "(ζ, ζ, 0)": {"ζ = 0": [0, 0, 0, 14, 30, 31, 31, 37, 58, 58, 61, 75, 91, 97, 97, 98, 128, 145, 146, 146, 158, 167, 171, 208, 299, 301, 313, 313, 326, 338, 340, 344, 369, 369, 681, 734, 734, 775, 837, 845, 914, 936], "ζ = 1/3*": [-32, 23, 23, 39, 39, 42, 55, 67, 67, 78, 83, 83, 102, 102, 109, 116, 116, 118, 127, 140, 140, 165, 186, 186, 296, 307, 307, 312, 327, 336, 336, 365, 365, 394, 688, 705, 705, 809, 809, 869, 918, 918], "ζ = 1/2": [-23, 15, 22, 41, 47, 54, 56, 59, 71, 74, 76, 78, 83, 88, 95, 121, 123, 123, 136, 137, 146, 173, 174, 189, 294, 304, 310, 311, 329, 334, 345, 348, 366, 399, 683, 692, 735, 796, 808, 875, 916, 920]}, "(0, 0, ζ)": {"ζ = 0": [0, 0, 0, 14, 14, 31, 31, 37, 37, 58, 61, 89, 91, 91, 97, 97, 128, 128, 145, 146, 146, 167, 171, 206, 299, 299, 313, 313, 326, 326, 342, 344, 369, 369, 681, 681, 734, 734, 818, 845, 936, 963], "ζ = 1/4*": [-20, -20, 15, 15, 32, 37, 37, 52, 52, 61, 62, 83, 90, 90, 94, 94, 129, 129, 142, 142, 145, 167, 173, 201, 299, 299, 313, 313, 329, 329, 341, 342, 367, 367, 682, 682, 734, 734, 818, 844, 938, 963], "ζ = 1/2": [-26, -26, 19, 19, 39, 39, 53, 63, 67, 70, 71, 71, 85, 85, 91, 91, 129, 129, 138, 138, 145, 167, 178, 195, 299, 299, 313, 313, 331, 331, 339, 339, 365, 365, 682, 682, 734, 734, 818, 844, 940, 962]}}, "density_of_states": {"bin_width_cm-1": 50, "percent_of_modes": [11, 23, 14, 8, 0, 2, 15, 6, 0, 0, 0, 0, 0, 4, 4, 2, 3, 2, 5, 0], "percent_imaginary": 1.5}, "mean_frequency_cm-1": null, "zero_point_energy_meV_per_atom": null, "vibrational_entropy_J_per_K_mol_atoms": null, "isochoric_heat_capacity_J_per_K_mol_atoms": null}, "structure": {"cell": {"a": 6.184, "c": 8.299}, "sites": [["Cs", "1a", 0, 0, 0], ["Cs", "2d", "1/3", "2/3", 0.2815], ["Bi", "1b", 0, 0, 0.5], ["V", "2d", "1/3", "2/3", 0.7301], ["O", "2d", "1/3", "2/3", 0.9293], ["O", "6i", 0.1794, 0.8206, 0.6634]], "relaxed_in": "r²SCAN", "starting_structure": "a calculated one from the Alexandria database"}, "ground_state": {"method": "r²SCAN", "program": "our DFT code", "energy_above_hull_meV_per_atom": 0, "magnetic_order": "none"}, "notes_on_the_results": {"notes": ["There are imaginary modes at 2 of the 4 wavevectors that were calculated. The lowest calculated mode is 26i cm⁻¹ at A. It has 50% of its kinetic energy on O and 47% on Cs. O moves furthest. So the crystal would distort at 0 K, unless zero-point motion prevents it. Heat can make such a structure stable, which harmonic phonons can't show.", "The sums over the modes don't count as values, since they need every mode to be real. With every imaginary mode, which is 1.5% of all, taken as a real one of the same size, the sums over the zone give a mean frequency of 284 cm⁻¹, a zero-point energy of 52.9 meV per atom, and at 298 K an entropy of 33.2 and a heat capacity of 20.3 J/(K·mol of atoms). The lowest gap in the spectrum runs from 208 to 294 cm⁻¹.", "The remaining notes are on the crystal's structure and ground state.", "Without spin–orbit coupling, a wide gap in r²SCAN of an oxide of Bi is typically within about 10% of the measured edge of absorption."]}, "run_times": {"this_property": ["Our DFT code, r²SCAN single point, 15 runs (14 atoms, 4×4×4 k-mesh): 15 to 38 s each on 4 vCPUs (Intel Xeon), summing to 8.7 min.", "Our DFT code, r²SCAN single point, 34 runs (28 atoms, 32 k-points): 10 to 34 s each on 16 vCPUs, summing to 12 min.", "Our DFT code, r²SCAN DFPT permittivity and Born charges with their ground state (14 atoms, 36 k-points, further k-points of its own for the field's response): 10 s on 16 vCPUs (AMD EPYC).", "phonopy, phonon spectrum and thermal properties from given force constants (14 atoms): 4 s on 4 vCPUs (AMD EPYC).", "phonopy, phonon density of states from given force constants (14 atoms): 2 s on 4 vCPUs (AMD EPYC).", "phonopy, phonon dispersion from given force constants (14 atoms): 2 s on 4 vCPUs (AMD EPYC).", "Together these used 3.8 vCPU-hours."]}}